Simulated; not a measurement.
{"formula": "YBiO4", "space_group": "P2/c", "property": "large polarons", "method": {"name": "r²SCAN, by Fröhlich's model and Feynman's solution of it, from the band masses, the Born charges and the vibrations at Γ", "program": "dft", "known_error": "In our tests on six simple semiconductors and halides, the electrons' coupling lay within 20% of the value that follows from measurements in five (listed by Devreese, arXiv:cond-mat/0004497) and was half of it in CuCl (whose measured phonon we took from memory), and holes, edges of d or f bands and compounds of Pb, Bi or Po weren't tested."}, "notes": ["Spin–orbit coupling is left out. Where an edge is made of the levels of Bi, other than s levels, it can change that carrier's mass severalfold, and the other values change with the mass.", "Masses are in electron masses, at the polar phonons' energy from each band edge, and α is the Fröhlich coupling. The model leaves out short-range forces, which can trap a carrier whatever its α.", "Here k is in the reciprocal vectors of the cell that is given.", "The remaining notes are on the crystal's structure and ground state.", "The gap in r²SCAN is typically 20 to 30% too narrow, by our tests."], "caution": "Some of these results are doubtful; see the notes after them.", "structure": {"cell": {"a": 5.251, "b": 5.509, "c": 5.469, "beta": 94.39}, "sites": [["Y", "2e", 0, 0.2341, 0.25], ["Bi", "2f", 0.5, 0.7147, 0.25], ["O", "4g", 0.2442, 0.0593, 0.5709], ["O", "4g", 0.2529, 0.4508, 0.9779]], "relaxed_in": "r²SCAN", "starting_structure": "a calculated one, made by putting other elements into a structure from the Materials Project or the Crystallography Open Database and relaxing it with the learned potential PET-OMat"}, "values": {"electron_frohlich_coupling": 1.49, "electron_polaron_binding_meV": 77, "electron_polaron_mass_m_e": 0.53, "hole_frohlich_coupling": 4.04, "hole_polaron_binding_meV": 219, "hole_polaron_mass_m_e": 9.2, "mean_longitudinal_polar_phonon_meV": 51}, "ground_state": {"method": "r²SCAN", "program": "dft", "energy_above_hull_meV_per_atom": 0, "magnetic_order": "none"}, "notes_on_the_results": {"notes": ["ε∞ is 5.51 and ε₀ is 23.1, and 1/ε∞ − 1/ε₀, as a mean over directions, is 0.137. The longitudinal polar modes that screen most lie between 25 and 79 meV. One mean stands for them only roughly.", "Electrons, at Γ: the conductivity mass is 0.40, and α uses ⟨√m⟩² = 0.41. Summed over the polar modes, α is 1.49, and with a mean phonon of 51 meV the length √(ħ/2mω) is 13.6 Å. The polaron is bound by 76.9 meV, and its mass is 0.53.", "Holes, at the zone-boundary point k = (0, 0.5, 0): the conductivity mass is 2.7, and α uses ⟨√m⟩² = 3.1. Summed over the polar modes, α is 4.04, and with a mean phonon of 51 meV the length √(ħ/2mω) is 4.9 Å. The polaron is bound by 219 meV, and its mass is 9.2. With the band's anisotropy, the coupling is taken to add to the polaron's mass as α = 4.74 would in a round band. By direction and band, the masses run from about 1.5 to 8.5 or more, so one mass stands for them only roughly. So heavy a carrier, with so short a length, may really be a small polaron, which this model doesn't describe.", "With so narrow a calculated gap, ε∞ and a light band's mass can be far off, and the polarons' values with them."]}, "run_times": {"this_property": ["r²SCAN DFPT Γ-point phonons, permittivity and Born charges with their ground state (12 atoms, 150 k-points, further k-points of its own for the field's response): 2.1 min on 16 vCPUs (AMD EPYC).", "r²SCAN single point with band energies, 2 runs (12 atoms, 60 k-points, bands at 105 k-points): 19 s each on 4 vCPUs (AMD EPYC).", "Together these used 37 vCPU-minutes."]}}